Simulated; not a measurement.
{"formula": "Zn7Ga6", "space_group": "R-3m", "property": "plasma frequency and Fermi velocity", "method": {"name": "r²SCAN", "program": "The DFT code and BoltzTraP2 26.3.1", "known_error": "In our tests on 28 metals, its plasma frequencies missed the measured ones by 13% in the median and were mostly too high, most of all in the magnets Fe and FeSn, at 1.7 and 2.6 times the measured."}, "notes": ["BoltzTraP2 interpolated the bands from 2128 irreducible k-points. The sums over the Fermi surface are at 300 K, without spin–orbit coupling. The plasma frequency is Drude's, unscreened. All electrons are taken to have one mean free path λ, which isn't calculated. Correlations that make electrons heavier are left out."], "values": {"plasma_frequency_eV": 7.64, "rms_fermi_velocity_1e5_m_per_s": 10.8, "resistivity_times_mean_free_path_1e-16_ohm_m2": 9.88, "lowest_plasma_frequency_eV": 6.94, "highest_plasma_frequency_eV": 7.96, "resistivity_times_mean_free_path_along_best_axis_1e-16_ohm_m2": 9.17, "resistivity_times_mean_free_path_along_worst_axis_1e-16_ohm_m2": 11.7}, "structure": {"cell": {"a": 5.079, "c": 28.526}, "sites": [["Zn", "3a", 0, 0, 0], ["Zn", "18h", 0.1667, 0.8333, 0.7482], ["Ga", "6c", 0, 0, 0.1657], ["Ga", "6c", 0, 0, 0.3363], ["Ga", "6c", 0, 0, 0.4541]], "relaxed_in": "r²SCAN", "starting_structure": "a calculated one from the Alexandria database"}, "ground_state": {"method": "r²SCAN", "program": "dft", "energy_above_hull_meV_per_atom": 115, "magnetic_order": "none"}, "notes_on_the_results": {"notes": ["The plasma frequency is 7.96 eV in the ab plane and 6.94 along c, with a root mean square of 7.64. On their own k-mesh, these sums have 0.31 states per eV and atom at the Fermi level.", "The resistivity times λ is 9.17 × 10⁻¹⁶ Ω m² in the ab plane and 11.7 along c, with a harmonic mean of 9.88."]}, "run_times": {"this_property": ["r²SCAN single point with band energies, 10 runs (13 atoms, 256 k-points): from 8 s (bands at 48 k-points) to 33 s (bands at 1,064 k-points) on 16 vCPUs (AMD EPYC), summing to 3.6 min.", "BoltzTraP2, band interpolation and Boltzmann transport, 5 runs (13 atoms, 9 bands): from 14 s (48 irreducible k-points) to 48 s (2,128 irreducible k-points) on 4 vCPUs (AMD EPYC), summing to 2.0 min.", "Together these used 66 vCPU-minutes."]}}